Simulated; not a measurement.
{"formula": "ZrS3", "space_group": "P2_1/m", "property": "the optical frequencies, with the atoms that move in each", "method": {"name": "lattice dynamics at Γ, starting from the crystal as relaxed in BLYP", "program": "our DFT code", "run_in": "BLYP", "as_run": ["Our DFT code calculated the vibrations at Γ by perturbation theory in BLYP, for the relaxed crystal."], "in_general": "The harmonic frequencies at the zone centre of the primitive cell are calculated in the ground state's own method and magnetic order, for a metal or an insulator. They leave out the longitudinal shift, anharmonicity and the rest of the zone, so they can't show that a crystal is stable. Against 15 or more crystals' measurements, r²SCAN's and HSE06's highest frequency was typically 2 or 3% off, more if soft. Our DFT code gives the force constants, or VASP the forces on displaced atoms, from which our own scripts take them. The scripts impose the crystal's symmetry and the acoustic sum rule, and find the modes."}, "notes": ["Our DFT code calculated the vibrations at Γ by perturbation theory in BLYP, for the relaxed crystal."], "caution": "Some of these results are doubtful; see the notes after them.", "structure": {"cell": {"a": 5.323, "b": 3.719, "c": 14.337, "beta": 92.32}, "sites": [["Zr", "2e", 0.2393, 0.25, 0.4019], ["S", "2e", -0.0296, 0.25, 0.7094], ["S", "2e", 0.5753, 0.25, 0.7094], ["S", "2e", 0.7464, 0.25, 0.4669]], "relaxed_in": "BLYP", "starting_structure": "a calculated one from the Materials Project"}, "values": {"lowest_optical_vibration_at_Γ_in_cm⁻¹": 64, "highest_vibration_at_Γ_without_the_longitudinal_shift_in_cm⁻¹": 500}, "notes_on_the_results": {"notes": ["Optical vibrations at Γ in cm⁻¹, each with the element that has the largest share of its kinetic energy: 64 (76% S), 84 (53% Zr), 87 (91% S), 98 (55% S), 108 (100% S), 112 (100% S), 126 (52% S), 195 (97% S), 196 (95% S), 204 (54% S), 211 (54% S), 216 (99% S), 247 (72% S), 257 (78% S), 258 (67% S), 259 (60% S), 277 (98% S), 289 (82% S), 329 (72% S), 499 (99% S), 500 (99% S). In a polar crystal these are the transverse frequencies.", "Each element's frequency in cm⁻¹, if one of its atoms moved in every primitive cell, all in step, with the other atoms held, as a root mean square over sites and directions: Zr 180 and S 249. That leaves out the forces between an atom and its own copies, the nearest 3.7 Å away, so an atom that moved alone could be far faster. The root mean square of all the frequencies at Γ, with the three acoustic ones as zero, is 233 cm⁻¹."], "on_the_method": {"caveats": ["Its layers, chains or molecules are all but unbound in this functional, so its volume probably depends on where the relaxation stopped."]}}, "run_times": {"this_calculation": ["Our DFT code, BLYP DFPT Γ-point phonons with their ground state (8 atoms, 84 k-points, cell with vacuum): 11 s on 16 vCPUs (AMD EPYC)."]}}